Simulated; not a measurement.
{"step": "CO* → C* + O*", "covered_by": "CO*, 10 in the cell, or 9.0 a nm²", "face": "Mo(321)", "about": "Part of a network of reactions for the thermal atomic layer deposition of Mo on itself. The slab was cut from the crystal at rev-vdW-DF2's lattice (a = 3.149 Å), and is 8.2 Å thick, with its lowest 45% of atoms held. It has narrow (110) terraces, between close-packed steps. In rev-vdW-DF2's tests of this slab with Cl, CO and an adatom, a finer k-mesh than the energies' moved an energy of adsorption by up to 0.02 eV (0.9%), a wider cell (where the site was the same) by 0.010 eV (0.5%), and more held layers by 0.007 eV (0.4%), where the percentages are of those energies' mean size.", "method": "Plane-wave PAW DFT in our DFT code. rev-vdW-DF2 made the structures and vibrations, from starts that learned potentials proposed, and r²SCAN+rVV10, optB88-vdW and RPBE are single points on those structures. optB88-vdW is close kin to rev-vdW-DF2, so their agreement shows little. RPBE has no dispersion, so it binds large fragments too weakly, to the slab and to each other. A star marks what is adsorbed. Energies are electronic, with no zero-point energy unless they say so. PET-MAD ran with D3 dispersion. The slab is Mo66, with its lowest 30 atoms held, in a cell of 1.11 nm² by 25 Å, with a dipole correction. Its k-mesh is 2×2 shifted for structures and 3×3 for energies, which are extrapolated from a Gaussian smearing of 0.2 eV. Each energy had a search for lower electronic states. rev-vdW-DF2's also tested for a magnet, and the other methods have spin only where it found one. In a bond or a structure the slab's atoms are marked (s) and the layer's (l), and z is from the slab's highest atom under the layer alone. Atoms count as bonded within 1.22 times the sum of their covalent radii plus 0.1 Å, and hollows of different stacking aren't told apart. Wavenumbers are with the slab held still, so by the reduced mass the stretch of a bond to one of its atoms is too low, by up to about half where that atom is much the lighter. The layer is held still too, so the stretch of a heavy atom's bond to one of its light atoms can be several times too low. The layer's copies are spectators, and whatever the equation names is added to them. Every structure has that same count, which stay whole on the slab but are arranged anew, and its energy is taken against the layer alone, as its own search arranged it, which needn't be the lowest way. What is added can squeeze the spectators into the rest of a small cell, which can cost more than on a wide face at this coverage. Only a metal atom that is added, bare or in a complex, may bond to spectators, and not if one of its ligands is their like. Any other bond to one counts as another species, and so as another step. Whether such a layer would form, or last at a process's temperature, isn't tested here. Each reactant and product is at its lowest found, in a cell of its own with the whole layer.", "the_layer_alone_in_rev-vdW-DF2": {"copies_by_their_bonds": {"C to 4 Mo; O to 1 Mo": 3, "C to 3 Mo; O to 2 Mo": 2, "C to 1 Mo": 2, "C to 2 Mo; O to 1 Mo": 1, "C to 3 Mo": 1, "C to 3 Mo; O to 1 Mo": 1}}, "search": "The learned potential PET-MAD began 18 scans and 40 guesses with the bonds half made, tried tops in 96 further arrangements of the spectators, and refined the lowest. DFT tried 3 of its lowest paths, and a lower one may exist. Moves between sites, of the spectators too, are taken to be faster than the step.", "known_errors": ["Against 15 barriers of small molecules on Ru, Rh, Ir and NiAl, derived from measurements (three are those of functionals that match molecular beams, one of them RPBE), the mean absolute error was 0.41 eV (46% of the mean size) in rev-vdW-DF2, 0.50 (55%) in r²SCAN+rVV10, 0.35 (39%) in optB88-vdW and 0.16 (18%) in RPBE. On average rev-vdW-DF2 put the 7 from the gas 0.56 eV (77%) too low, the 5 splittings on the surface 0.29 eV (31%) too low and the 3 recombinations 0.28 eV (22%) too high. In rev-vdW-DF2, 29 differences between them of over 0.2 eV (0.87 on average) were 58% off, and 86% had the right sign. So rev-vdW-DF2 missed our pass mark (0.2 eV and 25%, with differences under 50% off and 85% right in sign). RPBE met it. Trends between faces are barely tested. No measured case had a halogen, a precursor or a large ligand, or was on Mo or a silicide.", "That check is of clean faces. Among spectators only two values were checked, water's binding among O on Ru and CO's barrier to burning among O on Rh (with 0.44 of a layer, against the measured 0.5), and the mean absolute error was 0.18 eV (20% of the mean size) in rev-vdW-DF2, 0.33 (37%) in r²SCAN+rVV10, 0.18 (21%) in optB88-vdW and 0.27 (30%) in RPBE. These are too few for a pass.", "A lower arrangement may exist. A fragment that is no step's reactant has seldom had such a start.", "Of 161 random states and tops on covered faces, a search twice as long from another seed found one lower by over 0.1 eV for 29 (18%), by 1.12 eV at most, and only a higher one for 25. It found one for 1 of the 2 that had none.", "In 14 random cases with no spin in the narrower cells, VASP's r²SCAN+rVV10 gave the saddles' heights over their two ends within 0.008 eV of this program's on average (1.0% of their mean size), and 0.04 eV at worst."], "outcome": "In DFT a rough band between a minimum of the reactants and one of the products showed no saddle above both, so the top is the highest minimum on it.", "top_above_the_reactants_eV": {"covered": {"rev-vdW-DF2": 0.0, "r²SCAN+rVV10": 0.01, "optB88-vdW": 0.0, "RPBE": 0.0, "range": "0.01 eV, of values near zero (0.01 eV without RPBE)"}, "clean": {"rev-vdW-DF2": 0.55, "r²SCAN+rVV10": 0.56, "optB88-vdW": 0.54, "RPBE": 0.62}}, "top_above_the_free_molecule_eV": {"covered": {"rev-vdW-DF2": -1.27, "r²SCAN+rVV10": -1.29, "optB88-vdW": -1.26, "RPBE": -0.69, "range": "0.60 eV, 53% of their mean size (0.03 eV without RPBE)", "signs": "agree"}, "clean": {"rev-vdW-DF2": -1.68, "r²SCAN+rVV10": -1.86, "optB88-vdW": -1.58, "RPBE": -0.97}}, "top_above_the_products_eV": {"covered": {"rev-vdW-DF2": 2.04, "r²SCAN+rVV10": 2.01, "optB88-vdW": 1.67, "RPBE": 0.73, "range": "1.31 eV, 81% of their mean size (0.37 eV without RPBE)"}, "clean": {"rev-vdW-DF2": 1.9, "r²SCAN+rVV10": 2.06, "optB88-vdW": 1.9, "RPBE": 1.83}}, "reaction_energy_eV": {"covered": {"rev-vdW-DF2": -2.04, "r²SCAN+rVV10": -2.01, "optB88-vdW": -1.67, "RPBE": -0.74, "range": "1.30 eV, 80% of their mean size (0.37 eV without RPBE)", "signs": "agree"}, "clean": {"rev-vdW-DF2": -1.35, "r²SCAN+rVV10": -1.5, "optB88-vdW": -1.36, "RPBE": -1.21}}, "rise_of_the_top_from_the_clean_face_eV": {"rev-vdW-DF2": 0.41, "r²SCAN+rVV10": 0.57, "optB88-vdW": 0.32, "RPBE": 0.28, "range": "0.29 eV, 73% of their mean size (0.25 eV without RPBE)", "signs": "agree"}, "rates": {"about": "By transition-state theory, at kT/h over the highest in free energy of the top and the two sides, with no tunnelling, diffusion or count of equivalent paths. Where two fragments meet, a constant is per site, and is to be multiplied by both coverages. The adsorbate's atoms vibrate harmonically on a rigid slab, with imaginary modes and those under 50 cm⁻¹ raised to that, which understates the entropy of what is loosely bound. They leave out the layer's own vibrations and the entropy of its arrangements.", "°C": [200, 300, 400], "forward": {"rev-vdW-DF2_zero_point_change_to_the_top_eV": 0.0, "rev-vdW-DF2_prefactor_over_the_top_at_300_°C_per_s": "1.2e+13", "log10_rate_constant_per_s": {"rev-vdW-DF2": [13.0, 13.1, 13.1], "r²SCAN+rVV10": [12.9, 13.0, 13.1], "optB88-vdW": [13.0, 13.1, 13.1], "RPBE": [13.0, 13.1, 13.1], "range": [0.1, 0.1, 0.0], "range_without_RPBE": [0.1, 0.1, 0.0]}}, "backward": {"rev-vdW-DF2_zero_point_change_to_the_top_eV": -0.02, "rev-vdW-DF2_prefactor_over_the_top_at_300_°C_per_s": "2.1e+13", "log10_rate_constant_per_s": {"rev-vdW-DF2": [-8.3, -4.5, -1.7], "r²SCAN+rVV10": [-8.0, -4.2, -1.5], "optB88-vdW": [-4.4, -1.2, 1.0], "RPBE": [5.6, 7.0, 8.0], "range": [13.9, 11.5, 9.7], "range_without_RPBE": [3.9, 3.3, 2.7]}}, "from_the_gas": {"about": "Of an ideal gas that is trapped at every collision, and then either leaves or takes this step, on 15 sites a nm². It assumes a free way to where the path begins, which may be a ready hole in the layer, so the real chance may be orders of magnitude lower.", "collisions_per_site_and_s_at_10_Pa": [15000.0, 14000.0, 13000.0], "log10_chance_per_collision_if_the_way_in_is_free": {"rev-vdW-DF2": [0.0, 0.0, 0.0], "r²SCAN+rVV10": [0.0, 0.0, 0.0], "optB88-vdW": [0.0, 0.0, 0.0], "RPBE": [0.0, 0.0, 0.0], "range": [0.0, 0.0, 0.0], "range_without_RPBE": [0.0, 0.0, 0.0]}}}, "in_rev-vdW-DF2": {"apart": {"CO*": "C to 5 Mo; O to 3 Mo", "C*": "C to 5 Mo", "O*": "O to 3 Mo"}, "along_the_path": {"before": {"eV_against_the_top_on_the_structures_mesh": 0.0, "parting_C1–O2_Å": 1.47, "bonded": "C to 5 Mo; O to 3 Mo"}, "top": {"eV_against_the_top_on_the_structures_mesh": 0.0, "parting_C1–O2_Å": 1.47, "bonded": "C to 5 Mo; O to 3 Mo"}, "after": {"eV_against_the_top_on_the_structures_mesh": -0.91, "parting_C1–O2_Å": 2.4, "bonded": "C to 5 Mo; O to 3 Mo"}}, "at_the_top": {"bonds_to_the_slab_Å": {"C1–Mo(s)": [2.14, 2.16, 2.17, 2.25, 2.32], "O2–Mo(s)": [2.06, 2.32, 2.33]}, "own_bonds_Å": {"C1–O2": 1.47}, "bader_charge_e": -1.61, "bader_charges_e": {"C1": -0.64, "O2": -0.97}, "work_function_eV": {"the_layer_alone": 5.86, "with_it": 5.98}, "wavenumbers_cm-1": "231 313 397 467 544 709", "to_the_nearest_spectators_Å": ["O2–C(l) 2.80", "O2–O(l) 2.95", "C1–C(l) 3.40"], "structure_Å": "C1 0.00 0.00 -0.35; O2 0.93 -0.73 0.53; Mo(s) 0.27 0.50 -2.53; Mo(s) -2.02 -0.36 -1.04; Mo(s) 0.11 -2.20 -1.08; Mo(s) -0.93 1.96 -0.26; Mo(s) 1.78 1.09 0.11; Mo(s) 2.96 -1.43 -0.34; C(l) 1.78 -3.36 0.96; O(l) 3.68 0.26 0.94; C(l) -0.29 2.85 1.48"}}, "doubts": ["The barrier to getting through the layer from the gas has no estimate here, and may be what limits this step."], "notes_on_the_results": {"doubts": ["CO*, with the layer, moves an atom of the slab by about 1.19 Å, so it doesn't simply lie on the face as that was cut.", "C*, with the layer, moves an atom of the slab by about 0.84 Å, so it doesn't simply lie on the face as that was cut.", "The top, with the layer, moves an atom of the slab by about 1.19 Å, so it doesn't simply lie on the face as that was cut.", "The top is taken against the reactant's rearranged layer too."]}, "run_times": ["a search for a fragment's layers with the learned potential PET-MAD (110 atoms): 4,876 s on 16 vCPUs (AMD EPYC).", "anneals by molecular dynamics, and relaxations with a learned potential, and not DFT (86 atoms): 76 s on one shared H100.", "relaxations with a learned potential, and not DFT (86 atoms): 1 s on one shared H100.", "rev-vdW-DF2 relaxation of a slab in our DFT code, 5 runs (86 atoms): 159 to 584 s each on 16 vCPUs (AMD EPYC).", "rev-vdW-DF2 single point on a slab in our DFT code, with a search for lower electronic states, 5 runs (86 to 88 atoms): 27 to 689 s each on 16 vCPUs (AMD EPYC, Intel Xeon).", "a search for a fragment's poses with the learned potential PET-MAD (68 atoms): 102 s on 16 vCPUs (AMD EPYC).", "a search for a step's saddles with the learned potential PET-MAD, 2 runs (68 to 88 atoms): 196 to 956 s each on 16 vCPUs (Intel Xeon).", "a search for a fragment's poses among spectators with the learned potential PET-MAD (88 atoms): 435 s on 16 vCPUs (Intel Xeon).", "rev-vdW-DF2 search for a saddle and its ends in our DFT code, with the learned potential PET-MAD choosing the steps (88 atoms): 2,438 s on 16 vCPUs (AMD EPYC).", "r²SCAN+rVV10 single point on a slab in our DFT code, with a search for lower electronic states, 3 runs (86 to 88 atoms): 180 to 206 s each on 16 vCPUs (AMD EPYC).", "optB88-vdW single point on a slab in our DFT code, with a search for lower electronic states, 3 runs (86 to 88 atoms): 56 to 115 s each on 16 vCPUs (AMD EPYC, Intel Xeon).", "RPBE single point on a slab in our DFT code, with a search for lower electronic states, 3 runs (86 to 88 atoms): 44 to 72 s each on 16 vCPUs (AMD EPYC).", "rev-vdW-DF2 force constants of an adsorbate by finite differences in our DFT code (88 atoms): 315 s on 16 vCPUs (Intel Xeon)."]}